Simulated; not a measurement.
{"formula": "La6Ru2Ir", "space_group": "C2/m", "property": "Mössbauer parameters", "of": {"nucleus": "99Ru"}, "method": {"name": "r²SCAN", "program": "dft", "known_error": "In our tests its isomer shifts missed 11 measured ones by 0.06 mm/s on average, of a range of 1.9."}, "notes": ["The parameters are for atoms at rest. Velocities are for the γ ray of 89.4 keV. The coupling is eQVzz, for the excited level's tabulated quadrupole moment Q of +231 mb (Stone, IAEA, INDC(NDS)-0833, 2021).", "The hyperfine field rests on the calculated magnetic order, leaves out its orbital and dipolar parts, which can be as large, and isn't given as a value. In our tests on two oxides, with parallel spins, it was 0.9 and 2.9 times the measured one.", "The isomer shift is against Ru metal, from the density at the nucleus by a straight line that is fitted to the measured shifts of 11 sites. Four of those are complex ions, which we calculated in salts of our own choice. We haven't compared this nucleus's calculated couplings with measured ones.", "Spin–orbit coupling is left out, which can move the gradients at and beside Ir. In our tests it moved some heavy elements' by next to nothing, and Bi's in Bi₂Se₃ by over half.", "The gradients are those of the magnetic state, whose order, uneven filling of the orbitals or slight distortion can give a site a gradient or an asymmetry that the structure's symmetry forbids."], "caution": "The crystal's structure or ground state is in some doubt; see the notes after the results.", "values": {"sites": {"Ru": {"isomer_shift_mm_per_s": 0.07, "quadrupole_coupling_mm_per_s": 0.89, "Vzz_1e21_V_per_m2": 11.5, "asymmetry": 0.24, "Vzz_axis": "at 35° to its shortest bond (to La)", "contact_hyperfine_field_T": null}}}, "structure": {"cell": {"a": 6.474, "b": 10.9, "c": 7.316, "beta": 94.75}, "sites": [["La", "4i", 0.23, 0, 0.8432], ["La", "8j", 0.2309, 0.3265, 0.7069], ["Ru", "4g", 0, 0.2392, 0], ["Ir", "2c", 0, 0, 0.5]], "relaxed_in": "r²SCAN", "starting_structure": "a calculated one from the Alexandria database"}, "ground_state": {"method": "r²SCAN", "program": "dft", "energy_above_hull_meV_per_atom": 101, "magnetic_order": "ferromagnetic", "kind_of_order_is_decided_in_this_method": false}, "notes_on_the_results": {"notes": ["At Ru the calculation gives a contact hyperfine field of +0.9 T, counted as positive along the crystal's net spin moment.", "By Löwdin's projections, Ru's d orbitals hold 7.47 electrons, and dxy + dx²−y² − (dxz + dyz)/2 − dz² is −0.03, with z along the axis of Vzz. These counts move charge from anions to cations, so they compare only between sites with like neighbours, and to about 0.03 electron. A positive imbalance makes Vzz more positive, but uneven p orbitals, which aren't counted, often outweigh it.", "The remaining notes are on the crystal's structure and ground state.", "The magnetic order is undecided, since the lowest states are too close to rank with confidence. DFT often gives a metal weak moments that the real one lacks, so this one's may not be real."]}, "run_times": {"this_property": ["r²SCAN single point with electric field gradients, 2 runs (9 atoms, spin-polarised): 2.1 min (800 k-points) and 4.6 min (1,600 k-points) on 16 vCPUs (AMD EPYC).", "r²SCAN single point (9 atoms, 360 k-points, spin-polarised): 75 s on 16 vCPUs (AMD EPYC).", "Together these used 2.1 vCPU-hours."]}}